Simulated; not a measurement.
{"formula": "Mn2TiS6", "space_group": "P-3m1", "property": "effective masses", "method": {"name": "r²SCAN+rVV10 without spin–orbit coupling or phonons, as the bare bands' conductivity masses, averaged over each edge's carriers at 300 K", "program": "The DFT code and BoltzTraP2 26.3.1", "known_error": "We have no test on magnets, whose masses depend strongly on the functional."}, "notes": ["A carrier's mass is the harmonic mean over directions.", "The distance to the next band is the least at one k-point, among the states within 0.1 eV of the edge.", "A density-of-states mass is that of one band with both spins which would hold as many carriers.", "The moments are held in their order, which a real crystal may have lost at 300 K. Another order, even of nearly the same energy, can halve or double a heavy mass.", "Coordinates of k are in the reciprocal axes of the conventional cell.", "The remaining notes are on the crystal's structure and ground state.", "r²SCAN+rVV10 can choose the wrong magnetic order, or give one to a crystal that really has none."], "caution": "Some of these results are doubtful; see the notes after them.", "values": {"electron_mass_mₑ": 0.76, "electron_masses_by_direction_mₑ": {"in the ab plane": 0.51, "along c": 47}, "electron_density_of_states_mass_mₑ": 2.8, "effective_density_of_conduction_states_at_300_K_per_cm3": 1.1e+20, "conduction_bottom_at": "L", "distance_to_the_next_conduction_band_of_its_spin_eV": 0.3, "distance_to_the_conduction_bottom_of_the_other_spin_eV": 0.01, "hole_mass_mₑ": 0.83, "hole_masses_by_direction_mₑ": {"in the ab plane": 1.6, "along c": 0.43}, "hole_density_of_states_mass_mₑ": 2.1, "effective_density_of_valence_states_at_300_K_per_cm3": 7.6e+19, "valence_top_at": "near k = (0.05, 0.05, 0)", "distance_to_the_next_valence_band_of_its_spin_eV": 0.0, "distance_to_the_valence_top_of_the_other_spin_eV": 0.05}, "structure": {"cell": {"a": 3.378, "c": 16.935}, "sites": [["Mn", "2c", 0, 0, 0.3349], ["Ti", "1a", 0, 0, 0], ["S", "2d", "1/3", "2/3", 0.0838], ["S", "2d", "1/3", "2/3", 0.4115], ["S", "2d", "1/3", "2/3", 0.7418]], "relaxed_in": "r²SCAN+rVV10", "starting_structure": "a calculated one, made by putting other elements into a structure from the Materials Project or the Crystallography Open Database and relaxing it with the learned potential PET-OMat"}, "ground_state": {"method": "r²SCAN+rVV10", "program": "dft", "energy_above_hull_meV_per_atom": 1, "magnetic_order": "ferromagnetic", "kind_of_order_is_decided_in_this_method": false}, "notes_on_the_results": {"notes": ["The gap of these bands, 0.15 eV, is well under HSE06's, 0.46, but HSE06 can overstate the gaps of such compounds, so either may be the nearer.", "The real crystal may be a metal, without these band edges.", "The remaining notes are on the crystal's structure and ground state.", "The crystal's relaxation moved far from the starting structure.", "The magnetic order is undecided, since the lowest states are too close to rank with confidence.", "Calculated moments can open a gap as narrow as this crystal's in one that is really a metal, as r²SCAN's do in TaSe₂, though a real gap may also be wider."]}, "run_times": {"this_property": ["r²SCAN+rVV10 single point with band energies, 6 runs (9 atoms, 288 k-points, spin-polarised): from 10 s (bands at 38 k-points) to 18 s (bands at 254 k-points) on 16 vCPUs (AMD EPYC), summing to 88 s.", "r²SCAN+rVV10 single point with band energies (9 atoms, 288 k-points, bands at 1 k-point, spin-polarised): 15 s on 4 vCPUs (AMD EPYC).", "BoltzTraP2, band interpolation and Boltzmann transport (9 atoms, 23 bands, 735 irreducible k-points): 31 s on 4 vCPUs (Intel Xeon).", "Together these used 27 vCPU-minutes."]}}